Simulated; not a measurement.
{"formula": "Ti3GeCN", "space_group": "P-3m1", "property": "plasma frequency and Fermi velocity", "method": {"name": "r²SCAN", "program": "The DFT code and BoltzTraP2 26.3.1", "known_error": "In our tests on 28 metals, its plasma frequencies missed the measured ones by 13% in the median and were mostly too high, most of all in the magnets Fe and FeSn, at 1.7 and 2.6 times the measured."}, "notes": ["BoltzTraP2 interpolated the bands from 423 irreducible k-points. The sums over the Fermi surface are at 300 K, without spin–orbit coupling. The plasma frequency is Drude's, unscreened. All electrons are taken to have one mean free path λ, which isn't calculated. Correlations that make electrons heavier are left out."], "structure": {"cell": {"a": 3.048, "c": 17.794}, "sites": [["Ti", "1a", 0, 0, 0], ["Ti", "1b", 0, 0, 0.5], ["Ti", "2d", "1/3", "2/3", 0.1325], ["Ti", "2d", "1/3", "2/3", 0.3657], ["Ge", "2c", 0, 0, 0.2485], ["C", "2d", "1/3", "2/3", 0.5723], ["N", "2d", "1/3", "2/3", 0.9314]], "relaxed_in": "r²SCAN", "starting_structure": "a calculated one from the Open Quantum Materials Database"}, "values": {"plasma_frequency_eV": 3.44, "rms_fermi_velocity_1e5_m_per_s": 4.01, "resistivity_times_mean_free_path_1e-16_ohm_m2": 19.0, "lowest_plasma_frequency_eV": 2.92, "highest_plasma_frequency_eV": 3.66, "resistivity_times_mean_free_path_along_best_axis_1e-16_ohm_m2": 15.9, "resistivity_times_mean_free_path_along_worst_axis_1e-16_ohm_m2": 31.3}, "ground_state": {"method": "r²SCAN", "program": "dft", "energy_above_hull_meV_per_atom": 19, "magnetic_order": "none"}, "notes_on_the_results": {"notes": ["The plasma frequency is 3.66 eV in the ab plane and 2.92 along c, with a root mean square of 3.44. On their own k-mesh, these sums have 0.33 states per eV and atom at the Fermi level.", "The resistivity times λ is 15.9 × 10⁻¹⁶ Ω m² in the ab plane and 31.3 along c, with a harmonic mean of 19.0."]}, "run_times": {"this_property": ["r²SCAN single point with band energies (12 atoms, 441 k-points, bands at 61 k-points): 18 s on 4 vCPUs (AMD EPYC).", "r²SCAN single point with band energies, 4 runs (12 atoms, 441 k-points): from 11 s (bands at 181 k-points) to 15 s (bands at 320 k-points) on 16 vCPUs (AMD EPYC), summing to 52 s.", "BoltzTraP2, band interpolation and Boltzmann transport, 3 runs (12 atoms, 8 bands): from 5 s (61 irreducible k-points) to 8 s (423 irreducible k-points) on 4 vCPUs (AMD EPYC), summing to 18 s.", "Together these used 16 vCPU-minutes."]}}